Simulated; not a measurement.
{"material": "amorphous Ge₃₇Se₄₉Te₁₄", "nominal_atomic_percent": {"Ge": 37.0, "Se": 49.0, "Te": 14.0}, "how_its_cells_were_made": "A learned potential (a NEP) cooled 6 melts of about 100 atoms (starting temperature 1200 K) at 0.7 K/ps, under 0.3 GPa, and another, PET-MAD, annealed them. VASP, in r²SCAN+rVV10 without spin, then relaxed each glass's atoms and volume at 0 K. The melts were cooled under a load, which was chosen to bring six trial glasses near their measured densities. So fast a quench leaves more disorder than a real glass has, and the composition may really crystallise or unmix.", "cell": "Number 2 of 6. One cell's values scatter about the glass's.", "atoms_in_the_cell": {"Ge": 37, "Se": 49, "Te": 14}, "structure": {"method": "A learned potential's quench, last relaxed in r²SCAN+rVV10 by our DFT code.", "cubic_cell_side_angstrom": 14.44, "positions_angstrom": {"Ge": [[0.91, 6.88, 1.08], [8.42, 5.1, 13.94], [1.98, 6.61, 7.55], [0.69, 13.14, 8.63], [12.63, 9.18, 1.9], [3.91, 12.13, 10.55], [13.36, 7.43, 8.98], [12.94, 0.69, 11.13], [10.19, 2.22, 9.11], [1.34, 3.58, 1.85], [9.96, 14.44, 6.93], [8.71, 11.6, 11.21], [6.2, 4.13, 2.21], [4.86, 4.55, 8.84], [1.28, 12.85, 4.69], [0.91, 13.67, 1.2], [3.91, 0.06, 7.61], [9.48, 8.63, 12.98], [2.27, 0.61, 4.35], [9.5, 2.54, 2.26], [12.88, 1.42, 3.49], [12.13, 5.3, 1.64], [1.3, 3.73, 9.58], [14.04, 0.66, 14.08], [1.67, 10.18, 2.23], [9.34, 11.21, 1.1], [9.45, 13.41, 4.05], [11.58, 7.29, 5.7], [8.52, 5.21, 7.6], [5.59, 9.47, 12.92], [8.3, 8.5, 6.34], [6.03, 6.17, 5.25], [6.93, 1.2, 14.42], [4.94, 1.66, 11.16], [6.26, 13.12, 13.43], [11.13, 9.52, 9.87], [4.85, 7.98, 6.46]], "Se": [[8.67, 8.96, 0.74], [7.15, 1.78, 12.02], [7.81, 7.32, 8.36], [2.79, 0.47, 1.98], [7.73, 5.87, 1.59], [8.57, 3.9, 9.6], [1.6, 5.11, 14.2], [9.38, 2.89, 14.31], [13.36, 9.83, 9.16], [12.13, 14.06, 13.12], [5.07, 7.19, 13.58], [11.1, 3.81, 3.44], [3.81, 9.89, 11.43], [7.96, 14.27, 5.68], [7.61, 9.25, 11.52], [9.47, 10.86, 8.88], [11.31, 13.04, 5.54], [4.44, 0.53, 5.31], [6.44, 12.65, 10.96], [13.9, 13.28, 3.09], [10.18, 0.22, 2.12], [13.62, 8.13, 14.43], [11.81, 2.75, 10.72], [10.93, 2.15, 6.86], [5.54, 11.06, 0.2], [8.05, 7.11, 4.42], [13.86, 6.86, 6.68], [11.73, 11.28, 1.2], [0.51, 1.56, 12.06], [4.61, 5.28, 3.56], [8.89, 12.71, 13.81], [9.43, 14.39, 9.27], [2.78, 4.18, 7.47], [2.83, 8.25, 1.52], [11.06, 7.16, 9.53], [1.43, 11.8, 10.39], [13.47, 2.45, 1.14], [1.73, 0.78, 8.2], [7.43, 2.47, 3.4], [10.51, 9.34, 6.29], [2.99, 11.43, 3.74], [10.67, 5.26, 6.57], [6.68, 4.21, 6.43], [12.88, 13.73, 9.19], [8.31, 11.52, 3.24], [14.24, 9.55, 3.59], [0.29, 11.83, 6.61], [11.21, 10.08, 12.24], [4.3, 12.24, 8.09]], "Te": [[6.33, 10.14, 6.28], [2.59, 7.97, 5.32], [3.57, 14.2, 12.28], [4.18, 7.44, 8.91], [10.98, 7.44, 2.98], [4.87, 3.04, 0.35], [0.62, 6.28, 10.58], [3.46, 3.89, 11.34], [14.43, 5.62, 3.2], [1.22, 11.43, 0.01], [5.68, 1.59, 8.66], [6.56, 5.72, 12.15], [0.6, 2.47, 4.9], [10.52, 6.27, 13.03]]}}, "density": {"method": "The volume that VASP's r²SCAN+rVV10 gave after the learned potential's quench.", "known_error": "It was about 4% under the measured density in 32 chalcogenide glasses and films.", "g_per_cm3": 4.6}, "thermal_conductivity": {"method": "Calculated by the harmonic theory of Allen and Feldman, in r²SCAN+rVV10 without spin, by our plane-wave PAW DFT code. That relaxed the cell's atoms again at its volume, to 0.003 eV/Å, and found its force constants by perturbation theory, at 300 eV and Γ. They were interpolated to 4×4×4 wavevectors, with the long-ranged forces of the Born charges. A mode's diffusivity sums its couplings to the others by the heat flux, and we gave that sum's delta function a Gaussian's standard deviation of 0.38 meV, which is four spacings of the lower half of the modes. The modes have Bose–Einstein statistics, and the structure is frozen at every temperature. Anharmonicity, the long free paths of sound waves, any electrons' heat and a film's interfaces are left out.", "known_error": "It usually reads low, and it failed its check on changes. For about 35 chalcogenide glasses and films at room temperature, it gave a median of about 0.75 of the measured value, and 0.6 to 1.15 for eight in ten. Most bulk selenides read about 0.7, as did Ge₂Sb₂Te₅, the best-measured film, while one laboratory's films and two Te-rich glasses mostly read high. It followed the changes among bulk Ge–Ga–Se glasses, but among like tellurides it did worse than assuming none. Other temperatures are unchecked, and many such glasses soften or crystallise below 600 K.", "at_300_k_w_per_m_k": 0.163, "along_x_y_and_z_at_300_k_w_per_m_k": [0.155, 0.166, 0.17], "by_temperature_w_per_m_k": {"100 K": 0.147, "150 K": 0.156, "200 K": 0.16, "250 K": 0.162, "300 K": 0.163, "400 K": 0.165, "500 K": 0.165, "600 K": 0.166}}, "dielectric_response": {"method": "Perturbation theory in r²SCAN+rVV10 by our DFT code, on one shifted k-point, with the ions' part from the harmonic modes at Γ. One soft mode can dominate that part in a cell.", "known_error": "These weren't checked against measurements, and defect levels in a quenched cell's gap can inflate them. In 99 chalcogenide cells the electronic constant was a median 6% above that of a method in VASP, and the static one 9%. In this cell, the program warned that the k-points may be too few for this response.", "electronic_dielectric_constant": 9.3, "static_dielectric_constant": 17.1, "mean_born_charges_e": {"Ge": 2.38, "Se": -1.47, "Te": -1.14}}, "run_times": ["r²SCAN+rVV10 relaxation, perturbation theory with a field and Allen–Feldman sums in our DFT code (100 atoms): 1,279 s on 16 vCPUs (AMD EPYC)."]}